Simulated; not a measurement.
{"formula": "V6FeSi", "space_group": "Pm-3", "property": "magnetic ordering temperature, exchange couplings and magnons", "method": {"name": "r²SCAN linear response, with a classical Monte Carlo", "program": "The DFT code and UppASD 6.0.2"}, "notes": ["The spins are turned slightly, with all the electrons free to relax, and the energy is mapped on E = −Σ J e·e over pairs of unit vectors, so a positive J favours parallel spins.", "The model leaves out anisotropy, which can hold a collinear order against a small gain.", "The Curie–Weiss temperature is much rougher than an ordering temperature, and can have the wrong sign where couplings compete.", "A coupling's neighbours are the number of such pairs that an atom of its first site has, on average.", "The remaining notes are on the crystal's structure and ground state.", "r²SCAN puts the magnetic metals Cr, Fe and Co too low in energy beside many of their compounds, so one that has been made can seem unstable, most of all where that element is among its competing phases.", "r²SCAN can give a metal moments that are too large, or that the real one lacks, and can choose the wrong order."], "caution": "Some of these results are doubtful; see the notes after them.", "values": {"neel_temperature_K": null, "mean_field_temperature_K": null, "curie_weiss_temperature_K": -41, "model_keeps_the_order": false, "magnon_bandwidth_meV": null, "mean_spins_by_hirshfeld_partitioning_μB": {"Fe": 1.45}, "chief_couplings": [{"pair": "Fe–Fe", "distance_Å": 4.65, "neighbours": 6, "spins": "opposed", "J_meV": 0.77}, {"pair": "Fe–Fe", "distance_Å": 6.58, "neighbours": 12, "spins": "parallel", "J_meV": -0.23}, {"pair": "Fe–Fe", "distance_Å": 8.06, "neighbours": 8, "spins": "opposed", "J_meV": -0.38}, {"pair": "Fe–Fe", "distance_Å": 9.31, "neighbours": 6, "spins": "parallel", "J_meV": -0.28}, {"pair": "Fe–Fe", "distance_Å": 10.41, "neighbours": 24, "spins": "opposed", "J_meV": -0.21}, {"pair": "Fe–Fe", "distance_Å": 11.4, "neighbours": 24, "spins": "parallel", "J_meV": -0.16}]}, "structure": {"cell": {"a": 4.655}, "sites": [["V", "6f", 0.2461, 0, 0.5], ["Fe", "1a", 0, 0, 0], ["Si", "1b", 0.5, 0.5, 0.5]], "relaxed_in": "r²SCAN", "starting_structure": "a guess, made by putting other elements into a known structure and scaling its cell"}, "ground_state": {"method": "r²SCAN", "program": "dft", "energy_above_hull_meV_per_atom": 17, "magnetic_order": "antiferromagnetic"}, "notes_on_the_results": {"notes": ["In this calculation it is a metal. The spins of Fe are given the atoms' own moments, by Hirshfeld's partitioning, since the DFT code's figure for the moment that turns with each is much smaller, or of the other sign. The magnons depend on that choice, and are rough.", "All of one atom's couplings add up to: Fe −3.11 meV. In such a sum each counts as positive where it favours this order. The model fades them out between 12 and 24 Å, and each sum is of the faded ones, though the chief couplings are given whole. Couplings that aren't listed change these sums markedly. In the model, parallel spins lie 3.8 meV per spin above this order, with the structure held.", "Cooled in UppASD, the model ends in a spiral or canted state, 4.5 meV per spin below this order. In that state the Fe–Fe pairs at 4.65 Å that are opposed in this order have a mean cosine of +0.38, and the Fe–Fe pairs at 11.40 Å that are parallel in this order have a mean cosine of −0.10.", "In a classical Monte Carlo (UppASD) the cooled state orders at 15 K, against 21 K in mean field. Since that state isn't the collinear order that was calculated, neither of its temperatures is given as a value. Couplings from small turns may not hold so far from the calculated order, so they suggest only that turning some spins would lower it.", "The response is on a k-mesh of 432 points, with a smearing of 0.1 eV.", "A metal's distant couplings converge slowly. In our test on 142 metals of up to 16 atoms, by the force theorem, a k-mesh 1.5 times as fine, with the couplings faded out by 36 Å, changed the mean-field temperature by a median 1%. It changed those stiffnesses and magnon speeds that we would give as values by a median 3%, and one in ten by over 14%, and it reversed the order's stability against small turns in 9 of the metals."]}, "run_times": {"this_property": ["r²SCAN single point (16 atoms, 4×4×4 k-mesh, spin-polarised, light settings): 14 s on 4 vCPUs (AMD EPYC).", "r²SCAN single point with exchange couplings (16 atoms, 432 k-points, spin-polarised): 45 min on 16 vCPUs (Intel Xeon).", "UppASD, classical Heisenberg Monte Carlo temperature scan with the model's ground state (2 spins and 586 couplings per cell, supercells of some thousands of spins): 12 min on 2 vCPUs (AMD EPYC).", "Together these used 12 vCPU-hours."]}}